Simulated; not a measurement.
{"formula": "SrPtSbO6", "space_group": "P312", "property": "magnetic ground state among collinear orders", "method": {"name": "r²SCAN", "program": "dft", "known_error": "On oxides and halides that come out as metals without a U in our tests, it told rightly whether a magnet has a net moment or is an antiferromagnet in 25 of 44, and gave moments to 32 of 38 that have no magnetic order. Its competing phases and elements may have used one too. Put on one zero, their energies agreed within 0.13 meV per atom in nine of ten, but about one magnetic run in fifty ended in another state."}, "notes": ["The moments are spins alone, and a site's is that within a sphere whose radius is about 0.4 of its atom's shortest bond.", "The values with spin–orbit coupling rest on a further run, with no atom moved and the spins started along c. All the others leave it out.", "Without a U, r²SCAN can turn an insulating oxide or halide with moments into a metal.", "r²SCAN can give a metal moments that are too large, or that the real one lacks, and can choose the wrong order."], "caution": "Some of these results are doubtful; see the notes after them.", "structure": {"cell": {"a": 5.263, "c": 5.395}, "sites": [["Sr", "1a", 0, 0, 0], ["Pt", "1d", "1/3", "2/3", 0.5], ["Sb", "1f", "2/3", "1/3", 0.5], ["O", "6l", 0.0024, 0.3713, 0.2982]], "relaxed_in": "r²SCAN", "starting_structure": "a calculated one from the Alexandria database"}, "values": {"magnetic_order": "ferromagnetic", "kind_of_order_is_decided_in_this_method": true, "net_moment_μB_per_formula_unit": 1.0, "magnetisation_T": 0.09, "site_moments_μB": {"Pt": 0.3, "O": 0.1}, "spin_polarisation_at_fermi_level_percent": -100, "whole_band_gap_of_the_insulating_spin_eV": 3.0, "with_spin_orbit": {"sizes_of_spin_moments_μB": {"Pt": 0.25}, "net_spin_moment_μB_per_formula_unit": 0.8}, "without_it_on_the_same_k_points": {"sizes_of_spin_moments_μB": {"Pt": 0.3}, "net_spin_moment_μB_per_formula_unit": 1.0}, "list_of_orders": [{"order": "parallel spins", "energy_meV_per_magnetic_atom": 0}, {"order": "spins opposed in none of the Pt–Pt pairs at 5.26 Å and all at 5.39 Å", "energy_meV_per_magnetic_atom": 5.4}, {"order": "spins opposed in 1/3 of the Pt–Pt pairs at 5.26 Å and none at 5.39 Å", "energy_meV_per_magnetic_atom": 21}, {"order": "spins opposed in 2/3 of the Pt–Pt pairs at 5.26 Å and all at 5.39 Å (0.2 μB on Pt)", "energy_meV_per_magnetic_atom": 26}]}, "ground_state": {"method": "r²SCAN", "program": "dft", "energy_above_hull_meV_per_atom": 51}, "notes_on_the_results": {"notes": ["By their coarse meshes of k-points, the list's energies can be several meV off.", "The polarisation is averaged over about 0.1 eV, and is negative since it favours the minority spin.", "This is the lowest state found from eight collinear starts. The list's distances and energies, per Pt, are from rougher runs with fewer k-points, on the structure relaxed from parallel spins. With the full k-points, and relaxed only where that promised a gain, the best other state lies 6.3 meV per Pt higher. The list leaves out further states, from +31 up.", "The Pt ions lie on a symmetry axis and, by a rough count from the net moment, may have their d level partly filled. Uniform strains that split it led to no clearly lower state, but no run started from a Jahn–Teller distortion that alternates from ion to ion. So r²SCAN could have missed a gap that needs such a distortion, or an order of the orbitals or charges.", "It is a half-metal, with its gap in the majority spin."]}}